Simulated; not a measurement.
{"formula": "Ba3Pd4Ga4", "space_group": "I-43m", "property": "plasma frequency and Fermi velocity", "method": {"name": "r²SCAN", "program": "The DFT code and BoltzTraP2 26.3.1", "known_error": "In our tests on 28 metals, its plasma frequencies missed the measured ones by 13% in the median and were mostly too high, most of all in the magnets Fe and FeSn, at 1.7 and 2.6 times the measured."}, "notes": ["BoltzTraP2 interpolated the bands from 220 irreducible k-points. The sums over the Fermi surface are at 300 K, without spin–orbit coupling. The plasma frequency is Drude's, unscreened. All electrons are taken to have one mean free path λ, which isn't calculated. Correlations that make electrons heavier are left out."], "structure": {"cell": {"a": 8.038}, "sites": [["Ba", "6b", 0, 0.5, 0.5], ["Pd", "8c", 0.1308, 0.1308, 0.1308], ["Ga", "8c", 0.3116, 0.3116, 0.3116]], "relaxed_in": "r²SCAN", "starting_structure": "a calculated one from the Alexandria database"}, "values": {"plasma_frequency_eV": 2.7, "rms_fermi_velocity_1e5_m_per_s": 3.34, "resistivity_times_mean_free_path_1e-16_ohm_m2": 25.5}, "ground_state": {"method": "r²SCAN", "program": "dft", "energy_above_hull_meV_per_atom": 60, "magnetic_order": "none"}, "notes_on_the_results": {"notes": ["On their own k-mesh, these sums have 0.59 states per eV and atom at the Fermi level."]}, "run_times": {"this_property": ["r²SCAN single point with band energies, 2 runs (11 atoms, 6×6×6 k-mesh): 18 s (bands at 20 k-points) and 26 s (bands at 47 k-points) on 4 vCPUs (AMD EPYC).", "r²SCAN single point with band energies, 5 runs (11 atoms, 6×6×6 k-mesh): from 14 s (bands at 84 k-points) to 48 s (bands at 320 k-points) on 16 vCPUs (AMD EPYC), summing to 2.8 min.", "BoltzTraP2, band interpolation and Boltzmann transport, 4 runs (11 atoms, 8 bands): from 5 s (20 irreducible k-points) to 5 s (220 irreducible k-points) on 4 vCPUs (AMD EPYC), summing to 20 s.", "Together these used 49 vCPU-minutes."]}}